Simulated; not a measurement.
{"formula": "MgZn2Ga2", "space_group": "I4/mmm", "property": "optical response and colour of a metal", "method": {"name": "r²SCAN", "program": "dft", "known_error": "In our tests on 21 metals, its reflectance near 633 nm missed the measured one by 4 percentage points in the median, but by 19 to 28 in copper, TiN and AuAl₂, and in an earlier test by 38 in VN."}, "notes": ["The spectrum is that of independent particles, without local fields or spin–orbit coupling. The free electrons' damping isn't calculated, but taken as 0.1 eV. The transitions between bands are smeared by 0.1 eV, and their lifetimes, which would smooth peaks and dips, are left out.", "A reflectance is a flat surface's at normal incidence, and the colour is that of its mirror reflection in daylight. They and ε are means over polarisations. The film is free-standing and has that mean ε, and the sunlight is AM1.5G. The sphere is far smaller than the wavelength, and a value for a range is a mean over photon energy.", "The lowest plasmon is taken as the first energy at which ε₁ rises through zero with an ε₂ under 2, or under 5 if that zero is sharp. The strongest peak of energy loss can lie far higher. Over 8 eV ε₁ often grazes zero, so the plasmon can be many eV wide, and another zero could have counted. Its energy hasn't been tested against measurement."], "structure": {"cell": {"a": 3.852, "c": 11.677}, "sites": [["Mg", "2a", 0, 0, 0], ["Zn", "4e", 0, 0, 0.3975], ["Ga", "4d", 0, 0.5, 0.25]], "relaxed_in": "r²SCAN", "starting_structure": "a calculated one from the Alexandria database"}, "values": {"unscreened_plasma_energy_of_free_electrons_eV": 7.42, "least_unscreened_plasma_energy_over_polarisations_eV": 4.3, "polarisation_of_plasmon_and_onset": "across c", "lowest_plasmon_eV": 13.13, "interband_onset_eV": null, "reflectance_percent": {"450 nm": 77, "550 nm": 73, "633 nm": 69, "650 nm": 69}, "permittivity_at_633_nm": {"ε1": -9.9, "ε2": 46}, "interband_ε2": {"0.5 eV": 16, "0.75 eV": 22, "1 eV": 14, "1.25 eV": 17, "1.5 eV": 50, "2 eV": 45, "3 eV": 17, "5 eV": 2.9}, "plasmonic_quality_−ε1/ε2_at_633_nm": 0.22, "colour_CIELAB": {"L*": 88, "a*": -1, "b*": -4, "C*": 4}, "sunlight_absorbed_by_an_opaque_piece_percent": 27, "daylight_through_a_10_nm_film_percent": 7, "width_of_hyperbolic_range_eV": 0.43, "absorption_of_a_small_sphere_in_water_um2_per_um3": {"400 to 700 nm": 6.0, "700 to 1350 nm": 2.9}, "mean_interband_ε2_from_800_to_2500_nm": 22}, "ground_state": {"method": "r²SCAN", "program": "dft", "energy_above_hull_meV_per_atom": 57, "magnetic_order": "none"}, "notes_on_the_results": {"notes": ["The free electrons' plasma energy is 7.42 eV (8.6 across c and 4.3 along c). The plasmon is given for light polarised across c, where the crystal conducts best. With the transitions between bands, the lowest plasmon lies at 13.13 eV, where that polarisation's ε₁ rises through zero and ε₂, with the free electrons' part, is 0.31.", "Up to 8 eV, the mean ε₂ of the transitions between bands has local peaks of 23 at 0.7 eV and 54 at 1.7 eV. For light polarised across c, the ε₂ of the transitions between bands is already over 1 at 0.3 eV, the lowest energy that is looked at, so no onset is given. A clear window, in which it stays under 1 just above the plasmon, is looked for only where the plasmon lies under 5 eV.", "At 633 nm, depending on the polarisation, it reflects 67% across c and 73% along c, a contrast of 6 points.", "The absorption of a small sphere of it in water has no strong, clear peak between 0.5 and 5 eV, but rises to 63 μm² per μm³ by 5 eV. The sphere's plasmon needs ε₁ near −3.5 and a small ε₂.", "From 0.80 eV to 1.23 eV the crystal is hyperbolic: ε₁ is negative for one polarisation and positive for another, and in both larger in size than ε₂. The loss matters least at 0.95 eV, where ε is −59 + 25i across c and 26 + 11i along c. Its lower end is set by the positive ε₁, and just beyond it ε is 15 + 15i along c. Its upper end is set by the negative ε₁, and just beyond it ε is −21 + 22i across c."]}, "run_times": {"this_property": ["r²SCAN single point with independent-particle optics (5 atoms, 800 k-points, 400-point k-mesh for the optics, 59 bands, k·p interpolation between the k-points): 36 s on 4 vCPUs (AMD EPYC)."]}}